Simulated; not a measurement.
{"formula": "Rb3Sr2NpS6", "space_group": "C2/m", "property": "electric field gradients and quadrupole couplings", "method": {"name": "r²SCAN+rVV10", "program": "dft", "known_error": "In our tests on 74 crystals, none a known magnet or with a U, 83 quadrupole couplings lay typically 10% from the measured ones, but small ones can be far off, and in four salts with nearly degenerate d orbitals Fe's Mössbauer splittings were mostly 1.6 to 3 times too large."}, "notes": ["The gradients are for atoms at rest. Vzz is the tensor's principal value of largest size. A coupling is the size of eQVzz/h, for the isotope's tabulated quadrupole moment Q (Stone, IAEA, INDC(NDS)-0833, 2021). A site's number counts its element's sites in the structure's order.", "Spin–orbit coupling is left out, which can move the gradients at and beside Np. In our tests it moved some heavy elements' by next to nothing, and Bi's in Bi₂Se₃ by over half.", "The gradients are those of the magnetic state, whose order, uneven filling of the orbitals or slight distortion can give a site a gradient or an asymmetry that the structure's symmetry forbids. Where it makes a site's atoms differ, the largest is given. An NQR line leaves out the hyperfine field of that order, which would split it.", "The remaining notes are on the crystal's structure and ground state.", "A partly filled 5f shell has several states in r²SCAN, and a calculation can end in one that is up to 0.1 eV per atom above the lowest, with another gap and another ranking of the magnetic orders.", "The ground state's moments on neptunium are the spins alone, without the orbital moments that spin–orbit coupling brings. The real moments on neptunium, and their order, may be quite different, or they may vanish.", "r²SCAN puts the filled 5f levels of neptunium too high and the empty ones too low, so the real gap may be much wider than r²SCAN's.", "r²SCAN+rVV10 can choose the wrong magnetic order, or give one to a crystal that really has none."], "values": {"sites": {"Rb1": {"Vzz_1e21_V_per_m2": -7.08, "asymmetry": 0.31, "Vzz_axis": "at 36° to its shortest bond (to S)", "isotope": "87Rb", "quadrupole_coupling_size_MHz": 22.9, "highest_NQR_line_MHz": 11.6}, "Rb2": {"Vzz_1e21_V_per_m2": -5.53, "asymmetry": 0.08, "Vzz_axis": "along c", "isotope": "87Rb", "quadrupole_coupling_size_MHz": 17.9, "highest_NQR_line_MHz": 8.94}, "Sr": {"Vzz_1e21_V_per_m2": 3.26, "asymmetry": 0.12, "isotope": "87Sr", "quadrupole_coupling_size_MHz": 24.1, "highest_NQR_line_MHz": 4.0}, "Np": {"Vzz_1e21_V_per_m2": null}, "S1": {"Vzz_1e21_V_per_m2": 2.48, "asymmetry": 0.04, "isotope": "33S", "quadrupole_coupling_size_MHz": 4.16, "highest_NQR_line_MHz": 2.08}, "S2": {"Vzz_1e21_V_per_m2": 2.39, "asymmetry": 0.07, "isotope": "33S", "quadrupole_coupling_size_MHz": 4.01, "highest_NQR_line_MHz": 2.01}}}, "structure": {"cell": {"a": 7.321, "b": 12.663, "c": 7.97, "beta": 107.83}, "sites": [["Rb", "2a", 0, 0, 0], ["Rb", "4g", 0, 0.3262, 0], ["Sr", "4h", 0, 0.1662, 0.5], ["Np", "2d", 0, 0.5, 0.5], ["S", "4i", 0.2704, 0, 0.7005], ["S", "8j", 0.2157, 0.3506, 0.6985]], "relaxed_in": "r²SCAN+rVV10", "starting_structure": "a calculated one from the Alexandria database"}, "ground_state": {"method": "r²SCAN+rVV10", "program": "dft", "energy_above_hull_meV_per_atom": 12, "magnetic_order": "antiferromagnetic"}, "notes_on_the_results": {"notes": ["In 10²¹ V/m², Vzz comes out as +9.9 (asymmetry 0.08) at Np. That isn't given as a value, since the f shell may be partly filled, and this calculation can't be relied on for which of its orbitals are filled."]}, "run_times": {"this_property": ["r²SCAN+rVV10 single point with electric field gradients (24 atoms, 72 k-points, spin-polarised): 2.1 min on 16 vCPUs (AMD EPYC)."]}}